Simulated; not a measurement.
{"material": "amorphous SiO₂/largely crystalline HfO₂ with an oxide layer of 75% B and 25% Zr", "family": "dipole layers between amorphous silica and largely crystalline hafnia", "design": {"dopant": "B", "codopant": "Zr", "share": 25}, "added_cations_1e14_per_cm2": {"B": 5.44, "Zr": 1.81}, "method": "Learned potentials made this structure. NEP89 quenched the two films, and PET-MAD relaxed them, and then, with every mass set to 25 u, melted the middle of the stack at 5000 K, held it at 3200 K for 4.5 ps, cooled it to 1400 K in 9 ps and then to 100 K, and relaxed it. r²SCAN at 500 eV (PAW, Γ point, dipole correction) then relaxed it for up to 12 steps, towards 0.12 eV/Å. Atoms tagged 0 stayed where the potentials put them, and those tagged 2 moved as one body. The undoped stacks' and crystalline oxides' values were calculated beforehand in the DFT code, with the same PAW files. A threshold shift is the vacuum step of a blank, which is the same stack with a layer of HfO₂, less this stack's.", "check_against_measurements": "This method missed its check: for six elements, differences between mean shifts were 0.32 V off, where 0.25 was allowed and predicting no change gives 0.44. That supports a large change's direction, and not its size. The other quantities are unchecked. No measured shift was compared for B. No measured shift was compared for Zr.", "limits": "There is no silicon channel, gate metal or fixed charge, and the layer was put at the interface by hand. The potentials have no explicit long-range electrostatics. PET-MAD's energies favour large dipoles more than r²SCAN's do, so it probably exaggerates differences between layers. The slab's free faces can set its gap. The melt's height is fixed by an assumed volume for each oxide, which the added thickness mostly repeats.", "note": "This is one small glass. Its step scatters from glass to glass by 0.6 to 1.2 V, depending on the layer, so only the mean of many is a prediction. A state's shares are as the DFT code divides it among the atoms, and another division would give other shares.", "zero_of_the_shifts": "The blank only adds HfO₂ to HfO₂, which should shift nothing, yet its vacuum step lies 0.26 ± 0.05 V from that of the stack with no layer, for an unknown cause. So the zero of these shifts is unsure by about that much, and those from the blank were mostly more negative than the measured ones. This layer's mean shift is negative from the blank and positive from the stack with no layer, so the calculation doesn't show which way it moves a threshold.", "threshold_shift_of_all_cells_V": {"mean": -0.006, "standard_error": 0.083, "cells": 126, "mean_from_the_stack_with_no_layer": 0.252}, "r2SCAN": {"vacuum_step_hafnia_less_silica_eV": -1.948, "slab_gap_eV": 4.068, "highest_filled_state_shares": {"Si": 0.0, "O": 0.93, "Hf": 0.03, "B": 0.02, "Zr": 0.01}, "lowest_empty_state_shares": {"Si": 0.0, "O": 0.4, "Hf": 0.6, "B": 0.0, "Zr": 0.0}, "threshold_shift_V": 0.681, "largest_force_left_eV_per_angstrom": 0.074, "dopants": {"B": {"effective_coordination_number": 2.95, "oxygen_bond_angstrom": 1.376, "share_of_its_oxygens_on_Si": 0.24, "share_of_its_oxygens_on_Hf": 0.53}, "Zr": {"effective_coordination_number": 3.87, "oxygen_bond_angstrom": 1.983, "share_of_its_oxygens_on_Si": 0.38, "share_of_its_oxygens_on_Hf": 0.25}}, "Si_O_Si_bridges": 44, "oxygens_on_one_Si": 8, "O_O_bonds": 0}, "structure_from_the_learned_potentials": {"cell_angstrom": [10.5, 10.5, 29.0], "elements": "Si O Si O O O O O O Si O O Si O O O Si O O O Si O O O Si O O O O O Si O Si Si Si Si Si Si O O O O O Si Si O O O Si O O Si O Si Si O O Si O Si O O O O Si O O O O O Si O O O O Hf O O O O Hf O O Hf O Hf Hf O O O O O Hf O Hf O Hf O Hf Hf Hf O Hf O Hf O Hf O Hf O O Hf O O Hf O Hf O O O O O O Hf Hf Hf Hf O O O O Hf O O O O O O O O O Hf O O O B O O O O B O O B B O Zr O O O O O B Zr B", "tags": "110101100111101110000000111110101111000111001001001010011001101110010001122221121222121211112112111212122211222112112211121112211222222211112212111111111111111111111", "positions_angstrom": [[8.881, 4.559, 13.12], [9.872, 1.924, 11.874], [9.562, 9.841, 6.674], [10.364, 9.281, 12.131], [8.583, 8.67, 6.066], [0.029, 4.536, 13.282], [2.338, 7.876, 15.556], [3.155, 3.699, 8.23], [9.185, 4.072, 5.97], [3.902, 5.661, 11.72], [2.985, 0.557, 9.916], [10.451, 0.279, 9.995], [7.736, 7.945, 9.88], [2.905, 9.26, 7.962], [4.056, 8.814, 10.398], [6.158, 3.891, 10.016], [2.832, 9.468, 9.557], [1.441, 1.63, 7.665], [7.373, 2.01, 6.149], [2.531, 6.176, 7.679], [7.741, 3.559, 6.6], [5.068, 5.57, 7.959], [2.299, 7.861, 5.739], [6.284, 1.317, 8.42], [0.528, 1.566, 10.831], [1.073, 2.795, 9.897], [9.366, 8.172, 9.947], [5.42, 5.106, 11.998], [7.671, 0.445, 12.746], [8.574, 0.166, 7.691], [6.993, 9.49, 12.385], [7.752, 3.458, 8.256], [4.086, 8.711, 12.032], [6.907, 2.598, 9.353], [6.714, 5.097, 10.99], [8.289, 1.853, 12.16], [7.122, 0.737, 7.164], [2.515, 6.272, 6.062], [0.587, 4.054, 7.685], [2.755, 9.3, 12.736], [8.191, 4.86, 11.659], [3.543, 5.565, 10.118], [2.121, 0.061, 5.761], [1.067, 1.28, 6.096], [8.156, 7.371, 14.491], [4.037, 5.784, 5.585], [10.129, 0.573, 5.762], [1.472, 8.732, 10.071], [3.575, 5.255, 8.514], [0.416, 9.106, 7.186], [7.367, 2.399, 16.306], [7.108, 8.424, 6.765], [7.633, 8.266, 13.244], [5.492, 5.781, 6.399], [1.964, 9.177, 6.636], [7.177, 9.154, 10.808], [5.383, 9.484, 12.658], [1.657, 3.068, 8.401], [7.347, 8.009, 8.325], [1.437, 5.364, 13.554], [7.0, 6.56, 10.327], [6.373, 9.893, 6.606], [4.064, 7.141, 12.332], [2.7, 4.952, 12.572], [10.486, 9.218, 10.511], [0.985, 2.749, 5.387], [1.237, 5.369, 5.514], [7.619, 1.974, 10.67], [6.233, 7.219, 6.133], [6.572, 4.59, 6.073], [0.334, 4.105, 6.084], [2.12, 0.834, 17.849], [9.299, 1.253, 17.964], [2.299, 8.098, 21.792], [0.536, 3.164, 23.608], [4.048, 6.984, 22.079], [5.793, 5.577, 21.594], [0.572, 1.373, 19.928], [4.634, 9.412, 16.838], [7.552, 0.357, 23.544], [5.728, 0.11, 19.578], [4.044, 3.168, 23.606], [0.542, 0.355, 23.55], [4.041, 1.733, 22.081], [3.412, 2.99, 16.482], [0.548, 6.981, 22.086], [9.221, 5.501, 19.456], [7.54, 3.167, 23.604], [7.59, 6.781, 19.916], [4.127, 1.497, 11.842], [0.291, 9.321, 19.714], [5.804, 6.805, 18.015], [9.29, 4.317, 23.181], [7.458, 1.448, 19.857], [5.904, 5.304, 19.462], [2.286, 0.321, 21.596], [9.225, 10.445, 19.444], [7.598, 4.238, 19.73], [7.777, 2.76, 18.23], [2.29, 4.316, 23.181], [2.036, 10.236, 19.582], [5.792, 2.848, 21.786], [2.371, 9.871, 16.372], [4.04, 5.608, 23.547], [0.538, 1.73, 22.079], [4.054, 8.416, 23.608], [4.058, 7.89, 18.185], [0.586, 6.267, 19.892], [5.793, 4.318, 23.175], [7.547, 8.417, 23.605], [5.798, 8.101, 21.784], [7.684, 7.755, 17.721], [1.98, 3.616, 18.746], [9.291, 5.577, 21.6], [2.36, 5.453, 19.411], [4.176, 9.374, 19.611], [9.301, 9.569, 23.177], [9.301, 8.098, 21.792], [4.106, 4.346, 19.704], [1.043, 2.779, 16.152], [6.146, 0.413, 15.662], [0.552, 8.414, 23.613], [9.604, 3.776, 18.352], [4.026, 2.794, 18.353], [0.549, 2.378, 18.004], [7.543, 1.733, 22.075], [5.8, 9.566, 23.176], [9.226, 9.107, 17.093], [2.242, 8.786, 18.103], [5.795, 0.324, 21.594], [7.539, 5.609, 23.553], [7.548, 6.984, 22.08], [4.044, 0.357, 23.549], [2.289, 2.845, 21.796], [9.296, 0.324, 21.589], [2.284, 5.572, 21.598], [5.298, 0.992, 17.778], [3.247, 0.382, 14.972], [1.056, 6.873, 13.09], [5.713, 2.411, 14.533], [0.542, 5.606, 23.558], [2.299, 9.566, 23.181], [7.375, 9.454, 19.022], [9.29, 2.851, 21.787], [9.628, 8.11, 14.891], [9.89, 9.027, 15.941], [8.219, 3.047, 13.304], [3.903, 6.795, 19.893], [7.246, 7.554, 15.788], [2.765, 6.299, 17.359], [3.019, 1.104, 11.189], [9.034, 6.407, 17.742], [1.798, 1.264, 11.815], [5.361, 0.089, 16.695], [6.469, 1.824, 15.494], [1.88, 5.547, 15.171], [3.965, 1.815, 13.828], [8.394, 5.807, 14.083], [4.1, 1.498, 19.967], [5.852, 3.658, 18.129], [0.502, 9.804, 15.551], [2.518, 3.062, 14.309], [2.298, 2.992, 15.666], [1.05, 8.71, 13.578], [2.304, 6.565, 16.01]]}, "structure_after_r2SCAN": {"cell_angstrom": [10.5, 10.5, 29.0], "elements": "Si O Si O O O O O O Si O O Si O O O Si O O O Si O O O Si O O O O O Si O Si Si Si Si Si Si O O O O O Si Si O O O Si O O Si O Si Si O O Si O Si O O O O Si O O O O O Si O O O O Hf O O O O Hf O O Hf O Hf Hf O O O O O Hf O Hf O Hf O Hf Hf Hf O Hf O Hf O Hf O Hf O O Hf O O Hf O Hf O O O O O O Hf Hf Hf Hf O O O O Hf O O O O O O O O O Hf O O O B O O O O B O O B B O Zr O O O O O B Zr B", "tags": "110101100111101110000000111110101111000111001001001010011001101110010001122221121222121211112112111212122211222112112211121112211222222211112212111111111111111111111", "positions_angstrom": [[8.827, 4.399, 12.976], [9.844, 1.8, 11.832], [9.562, 9.841, 6.674], [10.306, 9.205, 12.075], [8.583, 8.67, 6.066], [-0.037, 4.334, 13.078], [2.292, 7.578, 15.349], [3.155, 3.699, 8.23], [9.185, 4.072, 5.97], [3.899, 5.584, 11.695], [2.956, 0.478, 9.853], [10.459, 0.214, 9.937], [7.714, 7.891, 9.865], [2.905, 9.26, 7.962], [4.004, 8.718, 10.416], [6.082, 3.828, 9.966], [2.81, 9.388, 9.55], [1.441, 1.63, 7.665], [7.373, 2.01, 6.149], [2.531, 6.176, 7.679], [7.741, 3.559, 6.6], [5.068, 5.57, 7.959], [2.299, 7.861, 5.739], [6.284, 1.317, 8.42], [0.519, 1.498, 10.793], [1.061, 2.758, 9.894], [9.341, 8.103, 9.924], [5.422, 5.05, 11.963], [7.635, 0.328, 12.696], [8.574, 0.166, 7.691], [6.929, 9.393, 12.336], [7.752, 3.458, 8.256], [4.022, 8.601, 12.045], [6.898, 2.573, 9.329], [6.682, 5.026, 10.918], [8.257, 1.726, 12.104], [7.122, 0.737, 7.164], [2.515, 6.272, 6.062], [0.587, 4.054, 7.685], [2.668, 9.168, 12.728], [8.165, 4.7, 11.513], [3.546, 5.576, 10.102], [2.121, 0.061, 5.761], [1.067, 1.28, 6.096], [8.081, 7.19, 14.337], [4.037, 5.784, 5.585], [10.129, 0.573, 5.762], [1.444, 8.648, 10.046], [3.575, 5.255, 8.514], [0.416, 9.106, 7.186], [7.342, 1.994, 16.069], [7.108, 8.424, 6.765], [7.599, 8.133, 13.118], [5.492, 5.781, 6.399], [1.964, 9.177, 6.636], [7.112, 9.098, 10.758], [5.327, 9.374, 12.648], [1.657, 3.068, 8.401], [7.347, 8.009, 8.325], [1.364, 5.138, 13.36], [6.989, 6.499, 10.3], [6.373, 9.893, 6.606], [4.013, 7.035, 12.376], [2.7, 4.791, 12.461], [10.461, 9.157, 10.456], [0.985, 2.749, 5.387], [1.237, 5.369, 5.514], [7.6, 1.914, 10.626], [6.233, 7.219, 6.133], [6.572, 4.59, 6.073], [0.334, 4.105, 6.084], [2.105, 0.536, 17.61], [9.184, 0.852, 17.708], [2.163, 7.635, 21.513], [0.4, 2.702, 23.328], [3.912, 6.521, 21.8], [5.658, 5.115, 21.314], [0.454, 0.95, 19.65], [4.591, 9.007, 16.572], [7.416, -0.105, 23.265], [5.606, -0.287, 19.295], [3.908, 2.706, 23.327], [0.407, -0.107, 23.271], [3.906, 1.27, 21.802], [3.244, 2.753, 16.218], [0.412, 6.518, 21.807], [9.09, 5.079, 19.174], [7.404, 2.704, 23.324], [7.457, 6.357, 19.64], [4.136, 1.42, 11.726], [0.226, 8.92, 19.466], [5.679, 6.372, 17.739], [9.154, 3.854, 22.902], [7.331, 1.017, 19.593], [5.747, 4.86, 19.177], [2.15, -0.142, 21.317], [9.132, 9.986, 19.13], [7.458, 3.829, 19.466], [7.654, 2.345, 17.994], [2.154, 3.853, 22.902], [1.954, 9.867, 19.316], [5.656, 2.386, 21.507], [2.379, 9.574, 16.143], [3.905, 5.145, 23.268], [0.402, 1.268, 21.8], [3.918, 7.954, 23.328], [3.96, 7.487, 17.924], [0.445, 5.852, 19.629], [5.657, 3.855, 22.896], [7.412, 7.954, 23.326], [5.663, 7.638, 21.505], [7.542, 7.344, 17.531], [1.814, 3.228, 18.503], [9.155, 5.114, 21.321], [2.22, 5.05, 19.145], [4.102, 8.937, 19.357], [9.165, 9.106, 22.897], [9.166, 7.636, 21.513], [3.951, 3.909, 19.422], [0.872, 2.468, 15.918], [6.115, 0.031, 15.402], [0.417, 7.951, 23.334], [9.474, 3.368, 18.11], [3.85, 2.37, 18.069], [0.411, 1.982, 17.749], [7.407, 1.27, 21.796], [5.665, 9.103, 22.897], [9.176, 8.745, 17.028], [2.18, 8.461, 17.839], [5.66, -0.139, 21.314], [7.403, 5.147, 23.274], [7.412, 6.521, 21.801], [3.909, -0.105, 23.27], [2.153, 2.382, 21.516], [9.161, -0.139, 21.31], [2.148, 5.11, 21.318], [5.176, 0.604, 17.483], [3.254, 0.231, 14.867], [0.986, 6.652, 12.875], [5.636, 2.108, 14.388], [0.406, 5.143, 23.278], [2.164, 9.104, 22.902], [7.231, 9.031, 18.786], [9.154, 2.388, 21.508], [9.561, 7.864, 14.788], [9.845, 8.732, 15.866], [8.145, 2.922, 13.232], [3.791, 6.362, 19.616], [7.125, 7.339, 15.601], [2.625, 5.963, 17.135], [3.011, 1.037, 11.102], [8.903, 6.008, 17.472], [1.802, 1.18, 11.761], [5.298, -0.302, 16.404], [6.418, 1.445, 15.271], [1.709, 5.29, 14.988], [3.842, 1.695, 13.698], [8.342, 5.646, 13.921], [3.944, 1.054, 19.692], [5.707, 3.216, 17.877], [0.448, 9.519, 15.489], [2.311, 2.888, 14.083], [2.104, 2.758, 15.432], [0.946, 8.461, 13.457], [2.187, 6.277, 15.807]]}, "run_times": ["melt and quench of 2 cells with the learned potential PET-MAD, 64 runs (165 atoms): 2,003 to 8,393 s each on 4 vCPUs (AMD EPYC, Intel Xeon).", "r²SCAN relaxation, 128 runs (165 atoms): 113 to 844 s each on 16 vCPUs (AMD EPYC, Intel Xeon).", "HSE06 single point, 4 runs (165 atoms): 447 to 680 s each on 16 vCPUs (AMD EPYC, Intel Xeon)."]}